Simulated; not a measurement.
{"material": "amorphous Ni₆₅Ti₃₅", "nominal_atomic_percent": {"Ni": 65.0, "Ti": 35.0}, "how_its_cells_were_made": "The learned potential PET-MAD-S 1.6 cooled 6 melts of about 100 atoms (starting temperature 1600 to 1800 K) at 13 to 41 K/ps, with its pressure corrected to DFT's, to 45% of their starting temperature, and then to 300 K in a few ps. VASP, in r²SCAN at one k-point, without spin, then relaxed each glass's atoms and volume at 0 K. So fast a quench leaves more disorder than a real glass has, and the composition may really crystallise or unmix.", "cell": "Number 3 of 5. One cell's values scatter about the glass's.", "atoms_in_the_cell": {"Ni": 65, "Ti": 35}, "structure": {"method": "A learned potential's quench, relaxed in r²SCAN by VASP.", "cubic_cell_side_angstrom": 10.772, "positions_angstrom": {"Ni": [[4.65, 9.3, 6.06], [10.73, 8.66, 5.12], [4.81, 9.05, 0.74], [6.86, 5.5, 8.2], [1.09, 9.73, 8.36], [0.15, 4.11, 5.59], [4.97, 2.33, 0.66], [6.22, 7.96, 4.69], [6.57, 3.87, 10.2], [4.47, 2.49, 9.18], [3.57, 9.03, 8.46], [7.54, 9.17, 0.58], [6.45, 6.73, 10.32], [3.17, 6.52, 7.48], [0.86, 4.93, 10.1], [8.85, 10.36, 5.03], [8.5, 3.54, 5.87], [3.94, 9.04, 3.75], [4.79, 4.97, 6.75], [3.42, 2.81, 2.46], [10.58, 7.61, 7.31], [1.74, 2.22, 6.13], [6.18, 2.16, 5.47], [1.5, 9.36, 2.11], [8.46, 5.15, 10.02], [1.66, 1.06, 2.67], [0.78, 5.27, 7.69], [10.13, 6.66, 9.49], [4.42, 0.23, 10.02], [1.02, 3.27, 1.37], [9.54, 5.93, 5.12], [6.89, 3.83, 3.67], [7.39, 5.09, 1.48], [4.01, 2.44, 6.71], [7.0, 9.48, 7.02], [9.51, 9.67, 7.28], [0.67, 5.33, 3.36], [8.46, 3.2, 8.44], [2.64, 1.52, 0.37], [7.89, 6.28, 3.45], [3.06, 5.26, 3.42], [2.85, 0.08, 6.66], [10.54, 10.54, 3.4], [3.77, 7.25, 2.05], [8.78, 0.65, 0.23], [2.6, 4.53, 5.85], [1.91, 10.11, 4.34], [8.12, 7.71, 8.51], [10.16, 0.9, 8.88], [0.76, 7.58, 0.58], [5.5, 5.75, 3.44], [5.97, 9.73, 2.77], [4.7, 5.04, 9.26], [6.26, 0.39, 0.93], [1.01, 2.64, 9.77], [8.03, 1.81, 4.06], [5.66, 1.63, 3.08], [3.04, 3.85, 10.77], [9.87, 1.94, 2.28], [10.15, 5.33, 1.24], [10.18, 1.89, 4.89], [8.24, 8.64, 3.24], [9.9, 9.31, 1.37], [7.99, 10.37, 8.94], [1.97, 7.63, 3.73]], "Ti": [[8.4, 7.93, 5.79], [3.76, 0.91, 4.68], [4.06, 6.8, 4.98], [9.6, 3.1, 10.67], [0.36, 0.21, 6.16], [4.92, 4.7, 1.33], [4.07, 7.01, 10.28], [7.32, 2.64, 1.56], [1.13, 6.35, 5.54], [6.47, 10.57, 4.88], [1.47, 3.09, 3.87], [9.32, 4.15, 3.31], [4.52, 3.68, 4.49], [8.75, 7.13, 0.7], [6.91, 5.43, 5.56], [6.2, 3.26, 7.58], [2.36, 0.98, 8.75], [6.86, 1.52, 9.7], [1.99, 5.67, 1.32], [10.68, 2.84, 7.58], [2.71, 4.01, 8.29], [3.92, 0.25, 1.91], [2.25, 8.62, 6.37], [8.26, 1.18, 6.87], [5.54, 7.34, 7.46], [0.42, 0.63, 0.58], [9.95, 9.13, 9.72], [9.15, 5.46, 7.54], [1.57, 7.25, 8.99], [5.23, 0.49, 7.52], [2.47, 9.41, 10.7], [8.22, 0.08, 2.47], [10.34, 7.45, 3.06], [6.22, 7.49, 2.02], [6.02, 9.19, 9.46]]}}, "density": {"method": "The volume that VASP's r²SCAN gave after the learned potential's quench.", "known_error": "Against 31 measured amorphous metals it was 3% high on average, and its root-mean-square error in a change was 9%.", "g_per_cm3": 7.29}, "resistivity": {"method": "Calculated by the Kubo–Greenwood formula, in r²SCAN without spin, by our plane-wave PAW DFT code, at 500 eV on a shifted 3×3×3 mesh. The formula's delta function is broadened to a half-width of 0.1 eV at 1/e of its height. The conductivity is averaged over the axes. The structure is VASP's relaxed one, with no thermal motion, so the temperature enters only by the Fermi function. Spin–orbit coupling, localisation beyond the cell, and a real sample's impurities, voids and surfaces are left out.", "known_error": "It narrowly missed our bar on 93 measured amorphous metals with under 40% of Mn, Fe and Co. It was about 10% low on average, and the root-mean-square error of the logarithm was 26% (32% among films), against 53% for one constant. By a split made afterwards, the 71 that are based on transition metals give 21% against 28%, with 83% of clearly different pairs in the right order, where our bar is 85%. All ten that measure over 300 µΩ cm came out at 0.4 to 0.7 of that. Only one of the 93 held nitrogen, and none was a boride or phosphide of an early transition metal.", "at_300_k_microohm_cm": 179.0, "at_other_broadenings_microohm_cm": {"0.05 eV": 176.0, "0.2 eV": 180.0, "0.4 eV": 177.0}, "notes_on_the_results": {"cautions": ["Among the checked alloys that were calculated at 100 to 200 µΩ cm, one constant did as well as this method (22%), so a small difference from another such alloy may not be real."]}}, "density_of_states": {"method": "Our sums over the same levels, in r²SCAN without spin, by our plane-wave PAW DFT code, each broadened by exp(−x²/s²) with s = 0.15 eV, and counting both spins.", "known_error": "It wasn't checked against measurements. A measured Sommerfeld coefficient is larger than the bare one, by the electrons' coupling to vibrations and spins.", "at_the_fermi_level_per_ev_and_atom": 0.79}, "run_times": ["r²SCAN ground state and Kubo–Greenwood sums in our DFT code (100 atoms): 287 s on 16 vCPUs (AMD EPYC)."]}